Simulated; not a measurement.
{"formula": "RuAs2", "space_group": "Pnnm", "property": "relaxed structure and ground state", "method": {"name": "vdW-DF2", "program": "VASP 6.6.1", "in_general": "The crystal is relaxed with density functional theory in VASP, a plane-wave PAW code, using vdW-DF2, a nonlocal van der Waals functional, with spin. DFT starts from a learned potential's guess (PET-MAD or PET-OMat) where that lies near the starting structure, and from the starting structure too where the guess goes far. A few collinear magnetic orders are tried wherever a moment survives, and the relaxation keeps the starting symmetry unless such an order lowers it. All this is at 0 K, for perfectly ordered crystals, without zero-point energy, spin–orbit coupling or a Hubbard U. VASP gives the energies, forces and stresses, and our own optimiser moves the atoms and the cell, with the stress corrected for the finite cutoff."}, "values": {"volume_Å3_per_atom": 19.08, "density_g_per_cm3": 7.28, "formation_energy_eV_per_atom": -0.2, "band_gap_eV": 0.4, "least_direct_gap_eV": 0.66, "magnetic_order": "none"}, "structure": {"cell": {"a": 5.631, "b": 6.449, "c": 3.152}, "sites": [["Ru", "2a", 0, 0, 0], ["As", "4g", 0.1727, 0.3672, 0]], "relaxed_in": "vdW-DF2", "starting_structure": "a measured one from the Crystallography Open Database", "before_relaxation": {"space_group": "Pnnm", "cell": {"a": 5.428, "b": 6.183, "c": 2.968}, "sites": [["Ru", "2a", 0, 0, 0], ["As", "4g", 0.17, 0.3666, 0]]}}, "measured": ["Measured at an unlisted temperature: a = 5.428 Å, b = 6.183 Å and c = 2.968 Å (Acta Chemica Scandinavica A 31, 253, 1977; COD 9009914). The relaxed volume is 14.9% larger. In the measured cell, the relaxed fractional coordinates put every atom within 0.02 Å of its measured place."], "notes_on_the_results": {"notes": ["Relaxed RuAs₂: space group Pnnm, 6 atoms in the primitive cell, 19.08 Å³ per atom, 7.28 g/cm³", "Neighbours: Ru has 6 As (2 at 2.56 and 4 at 2.57 Å) and 2 Ru at 3.15 Å [RuAs₆ octahedron, angles 76 to 104°]. As has 3 Ru (1 at 2.56 and 2 at 2.57 Å) and 1 As at 2.59 Å.", "Formation energy: −0.200 eV per atom, from hcp Ru (space group P6_3/mmc) and grey As (space group R-3m).", "Magnetism: no moments survive from a start with parallel spins.", "Band gap (vdW-DF2): 0.40 eV, indirect, from a point near k = (0.5, 0.5, 0.15) to a point near k = (0, 0, 0.25). The least direct gap is 0.66 eV, at a point near k = (0, 0.26, 0.25). Here k is in the reciprocal axes of the conventional cell."]}, "run_times": {"this_calculation": ["VASP, vdW-DF2 single point, 3 runs (6 atoms): from 35 s (54 k-points, spin-polarised, light settings) to 96 s (192 k-points) on 16 vCPUs, summing to 3.0 min.", "The learned potential PET-OMat, finite-difference Hessian to precondition DFT's relaxation (6 atoms): 9 s on 4 vCPUs (Intel Xeon).", "VASP, vdW-DF2 relaxation (6 atoms, 90 k-points, 5 steps): 1.9 min on 16 vCPUs (AMD EPYC).", "VASP, vdW-DF2 single point with band energies (6 atoms, 168 k-points, bands at 316 k-points): 3.0 min on 16 vCPUs (AMD EPYC).", "Together these used 2.1 vCPU-hours."]}}